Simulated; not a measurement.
{"formula": "CaIrAs", "space_group": "I4_1md", "property": "plasma frequency and Fermi velocity", "method": {"name": "r²SCAN", "program": "The DFT code and BoltzTraP2 26.3.1", "known_error": "In our tests on 28 metals, its plasma frequencies missed the measured ones by 13% in the median and were mostly too high, most of all in the magnets Fe and FeSn, at 1.7 and 2.6 times the measured."}, "notes": ["BoltzTraP2 interpolated the bands from 1066 irreducible k-points. The sums over the Fermi surface are at 300 K, without spin–orbit coupling. The plasma frequency is Drude's, unscreened. All electrons are taken to have one mean free path λ, which isn't calculated. Correlations that make electrons heavier are left out."], "values": {"plasma_frequency_eV": 3.02, "rms_fermi_velocity_1e5_m_per_s": 3.8, "resistivity_times_mean_free_path_1e-16_ohm_m2": 24.8, "lowest_plasma_frequency_eV": 2.71, "highest_plasma_frequency_eV": 3.16, "resistivity_times_mean_free_path_along_best_axis_1e-16_ohm_m2": 20.5, "resistivity_times_mean_free_path_along_worst_axis_1e-16_ohm_m2": 43.2}, "structure": {"cell": {"a": 4.273, "c": 13.797}, "sites": [["Ca", "4a", 0, 0, 0], ["Ir", "4a", 0, 0, 0.4106], ["As", "4a", 0, 0, 0.5826]], "relaxed_in": "r²SCAN", "starting_structure": "a calculated one from the Alexandria database"}, "ground_state": {"method": "r²SCAN", "program": "dft", "energy_above_hull_meV_per_atom": 27, "magnetic_order": "none"}, "notes_on_the_results": {"notes": ["The plasma frequency is 3.16 eV in the ab plane and 2.71 along c, with a root mean square of 3.02. On their own k-mesh, these sums have 0.51 states per eV and atom at the Fermi level.", "The resistivity times λ is 20.5 × 10⁻¹⁶ Ω m² in the ab plane and 43.2 along c, with a harmonic mean of 24.8."]}, "run_times": {"this_property": ["r²SCAN single point with band energies, 2 runs (6 atoms, 400 k-points): 22 s (bands at 65 k-points) and 23 s (bands at 161 k-points) on 4 vCPUs.", "r²SCAN single point with band energies, 5 runs (6 atoms, 400 k-points): from 8 s (bands at 387 k-points) to 26 s (bands at 320 k-points) on 16 vCPUs, summing to 96 s.", "BoltzTraP2, band interpolation and Boltzmann transport, 4 runs (6 atoms, 3 bands): from 4 s (65 irreducible k-points) to 10 s (1,066 irreducible k-points) on 4 vCPUs (AMD EPYC), summing to 24 s.", "Together these used 30 vCPU-minutes."]}}